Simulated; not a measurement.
{"material": "CoAs on 4H-SiC(0001)", "family": "contacts to silicon carbide", "design": {"semiconductor": "4H-SiC", "face": "(0001)", "contact": "CoAs"}, "name": "CoAs on 4H-SiC(0001)", "semiconductor": "4H-SiC", "semiconductor_face": "(0001)", "contact": "CoAs", "contact_structure": "relaxed from COD 9007662", "contact_space_group": "Pnma", "spin": "parallel moments", "terminating_element": null, "segregated_element": null, "method": "Periodic cells of alternating semiconductor and contact, each with two interfaces and its own orientation of the contact, which takes the strain. The learned potential PET-MAD chose each cell's endings and arrangement. Our DFT code then relaxed all but the semiconductor's middle in r²SCAN (PAW, 480 eV). A barrier joins r²SCAN's Fermi level to the bulk's HSE06 band edges through the electrostatic potential in that middle, with spin–orbit coupling in the valence edge. It is the named face's, and the interface energy is the mean of that face's and the opposite one's. The interface energy is against the bulk semiconductor and the strained contact, whose strain energy is the learned potential's, at the chemical potentials given, which are in the middle of any range that is left free, and against the pure element for any added atoms. That with no reservoir has each cell at the potentials that favour it least, of those that the two crystals allow. A relaxation has settled once its forces are under 0.12 eV/Å and the next step promises under 0.03 eV, or once they are under 0.35 eV/Å and two steps have gained under 0.03 eV.", "check_against_measurements": {"summary": "This method failed its comparison with measurements on such contacts. Against 8 published barriers of cleanly laid or reacted contacts on bare 6H-SiC, it was 0.39 eV off (root mean square), and 0.18 eV too high on average. Seven more, on oxygen-covered 3C-SiC, were 0.71 eV too low. Over all 15, the difference between two contacts was 0.51 eV off, which is worse than the 0.41 eV of predicting none, and had the right sign in only 12 of 23 pairs that differ by 0.2 eV or more. Most compounds, and interface energies, are unchecked. The calculated gaps are 0.11 to 0.14 eV under the measured ones in Hara's thesis (Kyoto University). So these values are this method's, and aren't known to be a real contact's.", "properties": {}}, "notes": ["on this polar face the barrier is rough, as the potential's slope in the semiconductor's middle is followed in a straight line to the face", "arsenic's chemical potential is against its layers as r²SCAN relaxed them, which lie much further apart than in grey arsenic", "every interface is clean and at 0 K; the search lets the outer 3 to 4 Å of each crystal mix, which for a reactive metal can take up most or all of the contact, as that may be only 11 Å thick", "the search is short and can miss the lowest arrangement, and the barriers have no image lowering or band bending", "the k-mesh is shifted to leave out the zone's centre, so states at a band's very edge aren't sampled; a negative barrier means that the Fermi level lies in the band, and its size is rough", "VASP supplied the band edges' small steps from the k-mesh to the true extrema, and the spin–orbit shift", "the learned potential has no spin; in r²SCAN the moments were set parallel and no other order was tried, though the real crystal may be antiferromagnetic or nonmagnetic", "the search could add or remove outer atoms, so the element that meets the contact needn't be the one that usually ends this face"], "electron_barrier_eV": 1.38, "hole_barrier_eV": 1.76, "hse06_band_gap_eV": 3.14, "interface_energy_J_per_m2": 1.39, "interface_energy_with_no_reservoir_J_per_m2": 1.57, "values_are": "means over the cells", "cells_without_a_result": 0, "barrier_standard_error_eV": 0.19, "barrier_standard_error_is": "from the 0.27 eV by which such a contact's cells usually scatter", "chemical_potentials_against_the_elements_eV": {"Si": -0.36, "C": -0.36, "Co": -0.2, "As": -0.2}, "cells": [{"contact_face": "(100)", "contact_strains_percent": [5.0, 2.8], "area_angstrom2": 65.5, "formula": "C64As31Co30Si72", "electron_barrier_eV": 1.24, "hole_barrier_eV": 1.9, "interface_energy_J_per_m2": 1.45, "rough_electron_barrier_at_the_opposite_face_eV": 1.19, "k_mesh": [4, 4, 1], "largest_force_eV_per_angstrom": 0.068, "relaxation_settled": true, "thickest_mixed_layer_angstrom": 0.0, "contact_atoms": 61, "contact_atoms_over_3.6_angstrom_from_the_semiconductors": 40, "structure_from_the_learned_potential": {"lattice_angstrom": [[6.152, 0.0, 0.0], [0.0, 10.655, 0.0], [-0.561, 4.312, 35.173]], "species": ["Co", "Co", "Co", "Co", "Co", "Co", "As", "As", "As", "As", "As", "As", "Co", "Co", "Co", "Co", "Co", "Co", "Si", "Si", "Si", "Si", "Si", "Si", "Si", "Si", "C", "C", "C", "C", "C", "C", "C", "C", "Si", "Si", "Si", "Si", "Si", "Si", "Si", "Si", "C", "C", "C", "C", "C", "C", "C", "C", "Si", "Si", "Si", "Si", "Si", "Si", "Si", "Si", "C", "C", "C", "C", "C", "C", "C", "C", "Si", "Si", "Si", "Si", "Si", "Si", "Si", "Si", "C", "C", "C", "C", "C", "C", "C", "C", "Si", "Si", "Si", "Si", "Si", "Si", "Si", "Si", "C", "C", "C", "C", "C", "C", "C", "C", "Si", "Si", "Si", "Si", "Si", "Si", "Si", "Si", "C", "C", "C", "C", "C", "C", "C", "C", "Si", "Si", "Si", "Si", "Si", "Si", "Si", "Si", "C", "C", "C", "C", "C", "C", "C", "C", "Si", "Si", "Si", "Si", "Si", "Si", "Si", "Si", "C", "C", "C", "C", "C", "C", "C", "C", "Si", "Si", "Si", "Si", "Si", "Si", "Si", "Si", "As", "Co", "As", "As", "As", "As", "As", "Co", "As", "Co", "Co", "Co", "Co", "As", "As", "As", "As", "As", "As", "Co", "Co", "Co", "Co", "Co", "Co", "As", "As", "As", "As", "As", "As", "Co", "Co", "Co", "Co", "Co", "Co", "As", "As", "As", "As", "As", "As"], "cartesian_positions_angstrom": [[3.693, 9.765, -13.495], [3.549, 2.56, -13.482], [3.567, 6.308, -13.481], [0.603, 4.432, -13.479], [0.44, 7.909, -13.501], [0.46, 0.963, -13.49], [4.611, 4.433, -12.633], [1.537, 9.76, -12.642], [4.614, 0.88, -12.086], [4.616, 7.989, -12.078], [1.538, 6.213, -12.109], [1.54, 2.657, -12.094], [0.201, 4.439, -10.922], [3.733, 5.935, -10.922], [3.746, 2.93, -10.925], [3.277, 9.763, -10.931], [0.658, 0.612, -10.925], [0.676, 8.253, -10.931], [2.796, 7.572, -9.814], [5.877, 2.252, -9.815], [2.798, 1.296, -9.816], [2.088, 4.445, -9.814], [5.164, 9.772, -9.818], [5.882, 6.618, -9.818], [4.615, 4.435, -9.565], [1.539, 9.762, -9.569], [3.019, 7.203, -7.909], [6.096, 1.876, -7.91], [3.015, 1.675, -7.91], [1.653, 4.436, -7.909], [6.092, 7.002, -7.912], [4.729, 9.764, -7.912], [4.612, 4.438, -7.748], [1.536, 9.764, -7.751], [1.538, 6.214, -7.284], [4.614, 0.887, -7.285], [0.053, 3.598, -7.229], [1.469, 0.908, -7.232], [4.546, 6.236, -7.232], [3.089, 3.479, -7.23], [3.129, 8.925, -7.231], [0.013, 8.806, -7.232], [3.098, 8.899, -5.345], [0.006, 8.849, -5.346], [4.614, 0.888, -5.375], [3.082, 3.522, -5.345], [1.51, 0.897, -5.346], [0.023, 3.571, -5.344], [4.586, 6.224, -5.345], [1.538, 6.215, -5.374], [4.63, 9.769, -4.721], [1.538, 9.766, -4.727], [-0.01, 1.788, -4.721], [4.614, 4.439, -4.726], [3.07, 1.76, -4.721], [1.554, 4.442, -4.721], [-0.006, 7.087, -4.721], [3.066, 7.116, -4.721], [4.614, 9.767, -2.836], [1.538, 9.767, -2.836], [0.0, 1.776, -2.836], [4.614, 4.44, -2.836], [3.076, 1.776, -2.836], [1.538, 4.44, -2.836], [0.0, 7.103, -2.836], [3.076, 7.103, -2.836], [0.0, 0.0, -2.205], [3.076, 0.0, -2.205], [1.538, 2.664, -2.205], [0.0, 5.327, -2.205], [4.614, 2.664, -2.205], [3.076, 5.327, -2.205], [1.538, 7.991, -2.205], [4.614, 7.991, -2.205], [0.0, 0.0, -0.312], [3.076, 0.0, -0.312], [1.538, 2.664, -0.312], [0.0, 5.327, -0.312], [4.614, 2.664, -0.312], [3.076, 5.327, -0.312], [1.538, 7.991, -0.312], [4.614, 7.991, -0.312], [4.614, 9.767, 0.312], [1.538, 9.767, 0.312], [0.0, 1.776, 0.312], [4.614, 4.44, 0.312], [3.076, 1.776, 0.312], [1.538, 4.44, 0.312], [0.0, 7.103, 0.312], [3.076, 7.103, 0.312], [4.614, 9.767, 2.199], [1.538, 9.767, 2.199], [0.0, 1.776, 2.199], [4.614, 4.44, 2.199], [3.076, 1.776, 2.199], [1.538, 4.44, 2.199], [0.0, 7.103, 2.199], [3.076, 7.103, 2.199], [3.076, 8.879, 2.83], [0.0, 8.879, 2.83], [4.614, 0.888, 2.83], [3.076, 3.552, 2.83], [1.538, 0.888, 2.83], [0.0, 3.552, 2.83], [4.614, 6.215, 2.83], [1.538, 6.215, 2.83], [3.076, 8.879, 4.726], [0.0, 8.88, 4.732], [4.615, 0.885, 4.728], [3.077, 3.553, 4.729], [1.539, 0.888, 4.726], [0.002, 3.554, 4.724], [4.615, 6.22, 4.732], [1.538, 6.222, 4.737], [4.61, 9.761, 5.351], [1.541, 9.766, 5.346], [0.001, 1.777, 5.339], [4.617, 4.443, 5.341], [3.078, 1.773, 5.341], [1.537, 4.443, 5.343], [-0.003, 7.109, 5.363], [3.079, 7.11, 5.357], [0.0, 1.78, 7.232], [4.618, 4.446, 7.236], [1.541, 9.766, 7.239], [3.083, 1.77, 7.237], [1.538, 4.442, 7.24], [4.606, 9.757, 7.248], [3.081, 7.112, 7.259], [6.145, 7.112, 7.273], [6.144, 10.648, 7.841], [1.547, 2.66, 7.841], [4.614, 2.672, 7.847], [3.079, 5.334, 7.854], [-0.0, 5.332, 7.864], [3.079, 10.648, 7.875], [1.543, 7.995, 7.881], [4.605, 8.0, 7.929], [6.138, 10.653, 9.708], [3.078, 5.32, 9.742], [1.555, 2.656, 9.745], [4.612, 2.679, 9.755], [1.54, 8.001, 9.792], [-0.0, 5.33, 9.793], [3.074, 10.647, 9.794], [4.593, 8.006, 9.876], [0.005, 1.765, 10.312], [1.551, 4.424, 10.326], [1.505, 9.79, 10.349], [3.088, 1.766, 10.37], [4.604, 4.446, 10.391], [0.002, 7.119, 10.404], [3.049, 7.069, 10.51], [4.631, 9.818, 10.538], [0.016, 1.758, 12.627], [2.781, 6.562, 12.671], [1.035, 10.122, 12.704], [1.599, 4.387, 12.697], [0.591, 7.086, 12.725], [4.4, 4.942, 12.75], [3.537, 1.572, 12.752], [4.876, 10.341, 12.763], [3.808, 8.463, 13.226], [3.149, 3.44, 14.134], [0.06, 5.306, 14.166], [2.79, 10.42, 14.198], [6.016, 8.623, 14.241], [5.019, 10.551, 15.279], [1.985, 1.639, 15.437], [5.138, 3.428, 15.375], [2.078, 5.2, 15.485], [1.937, 8.74, 15.567], [5.089, 6.96, 15.557], [3.022, 6.963, 16.674], [3.098, 10.586, 16.69], [3.112, 3.368, 16.649], [6.016, 8.861, 16.704], [6.055, 1.615, 16.56], [6.125, 5.146, 16.661], [4.026, 8.758, 17.914], [4.072, 1.644, 18.002], [4.058, 5.184, 17.948], [0.957, 6.986, 17.912], [0.987, 10.548, 17.917], [0.994, 3.389, 17.815], [3.057, 7.041, 19.192], [3.017, 10.466, 19.186], [2.936, 3.414, 19.159], [6.066, 8.727, 19.184], [6.171, 1.715, 19.147], [6.14, 5.139, 19.161], [2.004, 8.744, 20.449], [1.998, 1.651, 20.444], [1.999, 5.197, 20.408], [5.081, 6.966, 20.411], [5.082, 10.524, 20.382], [5.077, 3.422, 20.394]]}, "structure_relaxed_in_r2scan": {"lattice_angstrom": [[6.152, 0.0, 0.0], [0.0, 10.655, 0.0], [-0.558, 4.309, 35.126]], "species": ["Co", "Co", "Co", "Co", "Co", "Co", "As", "As", "As", "As", "As", "As", "Co", "Co", "Co", "Co", "Co", "Co", "Si", "Si", "Si", "Si", "Si", "Si", "Si", "Si", "C", "C", "C", "C", "C", "C", "C", "C", "Si", "Si", "Si", "Si", "Si", "Si", "Si", "Si", "C", "C", "C", "C", "C", "C", "C", "C", "Si", "Si", "Si", "Si", "Si", "Si", "Si", "Si", "C", "C", "C", "C", "C", "C", "C", "C", "Si", "Si", "Si", "Si", "Si", "Si", "Si", "Si", "C", "C", "C", "C", "C", "C", "C", "C", "Si", "Si", "Si", "Si", "Si", "Si", "Si", "Si", "C", "C", "C", "C", "C", "C", "C", "C", "Si", "Si", "Si", "Si", "Si", "Si", "Si", "Si", "C", "C", "C", "C", "C", "C", "C", "C", "Si", "Si", "Si", "Si", "Si", "Si", "Si", "Si", "C", "C", "C", "C", "C", "C", "C", "C", "Si", "Si", "Si", "Si", "Si", "Si", "Si", "Si", "C", "C", "C", "C", "C", "C", "C", "C", "Si", "Si", "Si", "Si", "Si", "Si", "Si", "Si", "As", "Co", "As", "As", "As", "As", "As", "Co", "As", "Co", "Co", "Co", "Co", "As", "As", "As", "As", "As", "As", "Co", "Co", "Co", "Co", "Co", "Co", "As", "As", "As", "As", "As", "As", "Co", "Co", "Co", "Co", "Co", "Co", "As", "As", "As", "As", "As", "As"], "cartesian_positions_angstrom": [[3.746, 9.677, -13.458], [3.544, 2.564, -13.438], [3.702, 6.413, -13.44], [0.63, 4.424, -13.448], [0.317, 7.953, -13.476], [0.437, 0.973, -13.464], [4.632, 4.447, -12.61], [1.538, 9.762, -12.616], [4.615, 0.88, -12.072], [4.629, 8.001, -11.924], [1.575, 6.225, -12.178], [1.548, 2.67, -12.068], [0.187, 4.427, -10.904], [3.746, 5.933, -10.917], [3.769, 2.929, -10.922], [3.257, 9.788, -10.933], [0.692, 0.638, -10.924], [0.718, 8.215, -10.931], [2.754, 7.528, -9.823], [5.879, 2.254, -9.83], [2.801, 1.317, -9.828], [2.084, 4.465, -9.836], [5.164, 9.806, -9.84], [5.929, 6.589, -9.828], [4.605, 4.435, -9.567], [1.523, 9.761, -9.582], [3.014, 7.202, -7.91], [6.092, 1.878, -7.913], [3.012, 1.676, -7.911], [1.656, 4.439, -7.911], [6.091, 6.999, -7.913], [4.729, 9.767, -7.92], [4.61, 4.438, -7.754], [1.533, 9.766, -7.766], [1.536, 6.212, -7.276], [4.612, 0.888, -7.285], [0.052, 3.6, -7.234], [1.466, 0.906, -7.236], [4.543, 6.234, -7.235], [3.088, 3.48, -7.232], [3.124, 8.927, -7.241], [0.013, 8.806, -7.24], [3.096, 8.896, -5.348], [0.005, 8.847, -5.347], [4.612, 0.884, -5.37], [3.081, 3.519, -5.342], [1.508, 0.893, -5.345], [0.022, 3.568, -5.343], [4.584, 6.221, -5.344], [1.537, 6.213, -5.366], [4.628, 9.766, -4.724], [1.536, 9.765, -4.731], [-0.01, 1.786, -4.723], [4.613, 4.437, -4.73], [3.068, 1.759, -4.723], [1.552, 4.439, -4.721], [-0.008, 7.088, -4.722], [3.066, 7.115, -4.722], [4.614, 9.767, -2.836], [1.538, 9.767, -2.836], [0.0, 1.776, -2.836], [4.614, 4.44, -2.836], [3.076, 1.776, -2.836], [1.538, 4.44, -2.836], [0.0, 7.103, -2.836], [3.076, 7.103, -2.836], [0.0, 0.0, -2.205], [3.076, 0.0, -2.205], [1.538, 2.664, -2.205], [0.0, 5.327, -2.205], [4.614, 2.664, -2.205], [3.076, 5.327, -2.205], [1.538, 7.991, -2.205], [4.614, 7.991, -2.205], [0.0, 0.0, -0.312], [3.076, 0.0, -0.312], [1.538, 2.664, -0.312], [0.0, 5.327, -0.312], [4.614, 2.664, -0.312], [3.076, 5.327, -0.312], [1.538, 7.991, -0.312], [4.614, 7.991, -0.312], [4.614, 9.767, 0.312], [1.538, 9.767, 0.312], [0.0, 1.776, 0.312], [4.614, 4.44, 0.312], [3.076, 1.776, 0.312], [1.538, 4.44, 0.312], [0.0, 7.103, 0.312], [3.076, 7.103, 0.312], [4.614, 9.767, 2.199], [1.538, 9.767, 2.199], [0.0, 1.776, 2.199], [4.614, 4.44, 2.199], [3.076, 1.776, 2.199], [1.538, 4.44, 2.199], [0.0, 7.103, 2.199], [3.076, 7.103, 2.199], [3.076, 8.879, 2.83], [0.0, 8.879, 2.83], [4.614, 0.888, 2.83], [3.076, 3.552, 2.83], [1.538, 0.888, 2.83], [0.0, 3.552, 2.83], [4.614, 6.215, 2.83], [1.538, 6.215, 2.83], [3.075, 8.874, 4.722], [-0.001, 8.875, 4.728], [4.614, 0.881, 4.724], [3.076, 3.548, 4.727], [1.538, 0.884, 4.724], [-0.0, 3.549, 4.72], [4.613, 6.214, 4.728], [1.536, 6.216, 4.731], [4.61, 9.758, 5.353], [1.539, 9.762, 5.349], [-0.001, 1.774, 5.342], [4.616, 4.438, 5.345], [3.077, 1.769, 5.346], [1.535, 4.439, 5.345], [-0.004, 7.104, 5.362], [3.077, 7.104, 5.358], [-0.003, 1.774, 7.228], [4.616, 4.439, 7.233], [1.539, 9.761, 7.234], [3.08, 1.766, 7.236], [1.534, 4.436, 7.233], [4.606, 9.755, 7.242], [3.079, 7.105, 7.252], [6.144, 7.106, 7.262], [6.141, 10.644, 7.849], [1.543, 2.656, 7.848], [4.61, 2.666, 7.858], [3.075, 5.326, 7.858], [-0.002, 5.329, 7.869], [3.077, 10.644, 7.88], [1.541, 7.99, 7.881], [4.605, 7.995, 7.927], [6.133, 10.65, 9.712], [3.072, 5.311, 9.736], [1.547, 2.651, 9.746], [4.61, 2.667, 9.767], [1.54, 7.993, 9.779], [-0.002, 5.325, 9.789], [3.071, 10.643, 9.788], [4.596, 7.999, 9.859], [0.004, 1.756, 10.321], [1.544, 4.418, 10.338], [1.504, 9.778, 10.339], [3.077, 1.754, 10.379], [4.6, 4.444, 10.391], [0.002, 7.111, 10.4], [3.053, 7.062, 10.506], [4.622, 9.808, 10.547], [0.015, 1.751, 12.65], [2.822, 6.587, 12.658], [1.025, 10.114, 12.687], [1.618, 4.45, 12.713], [0.623, 7.093, 12.72], [4.41, 4.952, 12.749], [3.504, 1.569, 12.773], [4.864, 10.378, 12.806], [3.818, 8.493, 13.215], [3.153, 3.44, 14.145], [0.048, 5.326, 14.181], [2.755, 10.407, 14.204], [6.071, 8.632, 14.245], [5.047, 10.567, 15.228], [1.999, 1.627, 15.462], [5.147, 3.441, 15.368], [2.081, 5.227, 15.516], [1.937, 8.748, 15.621], [5.072, 6.998, 15.575], [3.025, 6.976, 16.705], [3.212, 10.584, 16.704], [3.143, 3.406, 16.672], [5.972, 8.89, 16.713], [6.019, 1.613, 16.544], [6.1, 5.202, 16.671], [4.04, 8.781, 17.975], [4.073, 1.672, 18.049], [4.07, 5.169, 18.002], [0.949, 6.991, 17.955], [1.017, 10.559, 17.851], [1.001, 3.413, 17.694], [3.077, 7.045, 19.198], [2.953, 10.471, 19.191], [2.802, 3.409, 19.16], [6.084, 8.752, 19.181], [6.247, 1.781, 19.113], [6.204, 5.064, 19.152], [2.027, 8.755, 20.468], [1.962, 1.641, 20.491], [2.005, 5.196, 20.453], [5.106, 6.958, 20.37], [5.097, 10.551, 20.31], [5.048, 3.426, 20.326]]}}, {"contact_face": "(010)", "contact_strains_percent": [5.0, 2.1], "area_angstrom2": 32.8, "formula": "C36As16Co16Si36", "electron_barrier_eV": 1.52, "hole_barrier_eV": 1.61, "interface_energy_J_per_m2": 1.33, "rough_electron_barrier_at_the_opposite_face_eV": 2.12, "k_mesh": [6, 4, 1], "largest_force_eV_per_angstrom": 0.053, "relaxation_settled": true, "thickest_mixed_layer_angstrom": 0.0, "contact_atoms": 32, "contact_atoms_over_3.6_angstrom_from_the_semiconductors": 22, "structure_from_the_learned_potential": {"lattice_angstrom": [[0.0, 5.327, 0.0], [-6.152, 0.0, 0.0], [0.009, -2.136, 36.354]], "species": ["As", "As", "Co", "Co", "Co", "Co", "As", "As", "C", "C", "C", "C", "Si", "Si", "Si", "Si", "C", "C", "C", "C", "Si", "Si", "Si", "Si", "C", "C", "C", "C", "Si", "Si", "Si", "Si", "C", "C", "C", "C", "Si", "Si", "Si", "Si", "C", "C", "C", "C", "Si", "Si", "Si", "Si", "C", "C", "C", "C", "Si", "Si", "Si", "Si", "C", "C", "C", "C", "Si", "Si", "Si", "Si", "C", "C", "C", "C", "Si", "Si", "Si", "Si", "C", "C", "C", "C", "Si", "Si", "Si", "Si", "As", "As", "Co", "Co", "Co", "Co", "As", "As", "Co", "Co", "As", "As", "As", "As", "Co", "Co", "Co", "Co", "As", "As", "As", "As", "Co", "Co"], "cartesian_positions_angstrom": [[-5.81, 4.431, -13.834], [-1.883, 1.768, -13.831], [-4.07, 0.684, -13.794], [-3.622, 3.348, -13.794], [-1.081, 3.233, -12.352], [-0.459, 0.569, -12.352], [-5.027, 2.297, -12.234], [-2.666, 4.961, -12.234], [-1.512, 2.696, -10.395], [-0.028, 0.032, -10.397], [-4.617, 2.635, -10.349], [-3.074, 5.298, -10.349], [-3.032, 1.79, -9.824], [-4.659, 4.454, -9.824], [-0.037, 1.764, -9.735], [-1.502, 4.428, -9.735], [-3.069, 1.77, -7.905], [-4.622, 4.434, -7.904], [-6.155, 1.777, -7.846], [-1.536, 4.44, -7.846], [-3.08, 3.546, -7.262], [-4.61, 0.883, -7.262], [-1.539, 0.888, -7.236], [-6.15, 3.552, -7.236], [-6.148, 3.552, -5.341], [-1.541, 0.889, -5.341], [-3.08, 3.549, -5.356], [-4.61, 0.885, -5.356], [-4.612, 4.44, -4.726], [-6.15, 1.774, -4.728], [-1.54, 4.438, -4.728], [-3.078, 1.776, -4.726], [-4.614, 4.44, -2.836], [-6.152, 1.776, -2.836], [-1.538, 4.44, -2.836], [-3.076, 1.776, -2.836], [-3.076, 5.327, -2.205], [-4.614, 2.664, -2.205], [0.0, 0.0, -2.205], [-1.538, 2.664, -2.205], [-3.076, 5.327, -0.312], [-4.614, 2.664, -0.312], [0.0, 0.0, -0.312], [-1.538, 2.664, -0.312], [-4.614, 4.44, 0.312], [-6.152, 1.776, 0.312], [-1.538, 4.44, 0.312], [-3.076, 1.776, 0.312], [-4.614, 4.44, 2.199], [-6.152, 1.776, 2.199], [-1.538, 4.44, 2.199], [-3.076, 1.776, 2.199], [-6.152, 3.552, 2.83], [-1.538, 0.888, 2.83], [-3.076, 3.552, 2.83], [-4.614, 0.888, 2.83], [-6.152, 3.55, 4.728], [-1.537, 0.886, 4.728], [-3.072, 3.555, 4.726], [-4.616, 0.891, 4.726], [-4.614, 4.442, 5.342], [-6.155, 1.774, 5.356], [-1.534, 4.438, 5.356], [-3.074, 1.778, 5.342], [-4.612, 4.444, 7.226], [-3.076, 1.781, 7.226], [-0.006, 1.773, 7.257], [-1.53, 4.438, 7.257], [-3.082, 0.009, 7.856], [-4.607, 2.672, 7.856], [-1.555, 2.658, 7.883], [-6.133, 5.321, 7.883], [-3.08, 5.333, 9.722], [-4.612, 2.67, 9.722], [-1.579, 2.659, 9.82], [-6.112, 5.323, 9.821], [-1.546, 4.471, 10.313], [-6.145, 1.807, 10.315], [-3.139, 1.744, 10.494], [-4.55, 4.407, 10.495], [-5.732, 2.278, 12.586], [-1.95, 4.94, 12.587], [-4.109, 3.931, 12.753], [-3.574, 1.266, 12.753], [-0.543, 3.848, 14.195], [-0.991, 1.184, 14.195], [-2.708, 2.756, 14.202], [-4.977, 0.092, 14.202], [-4.077, 3.833, 15.8], [-3.607, 1.168, 15.802], [-5.873, 2.314, 15.871], [-1.81, 4.978, 15.871], [-2.814, 2.732, 17.513], [-4.867, 0.067, 17.514], [-0.51, 3.902, 17.531], [-1.021, 1.24, 17.533], [-4.095, 3.817, 19.198], [-3.584, 1.152, 19.198], [-5.888, 2.322, 19.211], [-1.79, 4.985, 19.212], [-2.801, 2.743, 20.86], [-4.874, 0.078, 20.861], [-0.512, 3.895, 20.915], [-1.013, 1.232, 20.912]]}, "structure_relaxed_in_r2scan": {"lattice_angstrom": [[0.0, 5.327, 0.0], [-6.152, 0.0, 0.0], [0.006, -2.112, 36.381]], "species": ["As", "As", "Co", "Co", "Co", "Co", "As", "As", "C", "C", "C", "C", "Si", "Si", "Si", "Si", "C", "C", "C", "C", "Si", "Si", "Si", "Si", "C", "C", "C", "C", "Si", "Si", "Si", "Si", "C", "C", "C", "C", "Si", "Si", "Si", "Si", "C", "C", "C", "C", "Si", "Si", "Si", "Si", "C", "C", "C", "C", "Si", "Si", "Si", "Si", "C", "C", "C", "C", "Si", "Si", "Si", "Si", "C", "C", "C", "C", "Si", "Si", "Si", "Si", "C", "C", "C", "C", "Si", "Si", "Si", "Si", "As", "As", "Co", "Co", "Co", "Co", "As", "As", "Co", "Co", "As", "As", "As", "As", "Co", "Co", "Co", "Co", "As", "As", "As", "As", "Co", "Co"], "cartesian_positions_angstrom": [[-5.79, 4.394, -13.808], [-1.901, 1.73, -13.808], [-4.071, 0.683, -13.796], [-3.621, 3.347, -13.795], [-1.095, 3.223, -12.373], [-0.445, 0.559, -12.373], [-5.039, 2.296, -12.225], [-2.653, 4.96, -12.225], [-1.504, 2.703, -10.392], [-0.036, 0.04, -10.392], [-4.624, 2.636, -10.356], [-3.067, 5.3, -10.356], [-3.03, 1.794, -9.822], [-4.661, 4.458, -9.821], [-0.036, 1.767, -9.726], [-1.503, 4.431, -9.726], [-3.069, 1.775, -7.906], [-4.622, 4.439, -7.906], [-6.154, 1.783, -7.844], [-1.537, 4.446, -7.844], [-3.081, 3.55, -7.261], [-4.61, 0.886, -7.261], [-1.54, 0.892, -7.234], [-6.15, 3.557, -7.234], [-6.149, 3.553, -5.342], [-1.541, 0.89, -5.342], [-3.08, 3.548, -5.357], [-4.61, 0.884, -5.357], [-4.612, 4.44, -4.726], [-6.149, 1.775, -4.728], [-1.541, 4.439, -4.728], [-3.078, 1.776, -4.726], [-4.614, 4.44, -2.836], [-6.152, 1.776, -2.836], [-1.538, 4.44, -2.836], [-3.076, 1.776, -2.836], [-3.076, 5.327, -2.205], [-4.614, 2.664, -2.205], [0.0, 0.0, -2.205], [-1.538, 2.664, -2.205], [-3.076, 5.327, -0.312], [-4.614, 2.664, -0.312], [0.0, 0.0, -0.312], [-1.538, 2.664, -0.312], [-4.614, 4.44, 0.312], [-6.152, 1.776, 0.312], [-1.538, 4.44, 0.312], [-3.076, 1.776, 0.312], [-4.614, 4.44, 2.199], [-6.152, 1.776, 2.199], [-1.538, 4.44, 2.199], [-3.076, 1.776, 2.199], [-6.152, 3.552, 2.83], [-1.538, 0.888, 2.83], [-3.076, 3.552, 2.83], [-4.614, 0.888, 2.83], [-6.152, 3.545, 4.727], [-1.537, 0.882, 4.727], [-3.073, 3.55, 4.727], [-4.616, 0.886, 4.727], [-4.615, 4.438, 5.342], [-6.155, 1.771, 5.354], [-1.533, 4.435, 5.354], [-3.074, 1.774, 5.342], [-4.613, 4.435, 7.225], [-3.075, 1.772, 7.225], [-0.006, 1.77, 7.256], [-1.531, 4.434, 7.256], [-3.085, 0.001, 7.855], [-4.604, 2.665, 7.855], [-1.556, 2.654, 7.882], [-6.132, 5.318, 7.883], [-3.084, 5.327, 9.723], [-4.604, 2.663, 9.723], [-1.573, 2.656, 9.822], [-6.115, 5.32, 9.822], [-1.55, 4.466, 10.31], [-6.138, 1.802, 10.31], [-3.135, 1.734, 10.494], [-4.553, 4.398, 10.494], [-5.705, 2.256, 12.579], [-1.98, 4.92, 12.579], [-4.149, 3.941, 12.762], [-3.537, 1.277, 12.762], [-0.535, 3.852, 14.176], [-0.998, 1.189, 14.177], [-2.696, 2.798, 14.183], [-4.988, 0.134, 14.184], [-4.105, 3.849, 15.789], [-3.578, 1.185, 15.789], [-5.886, 2.312, 15.878], [-1.797, 4.975, 15.879], [-2.807, 2.746, 17.506], [-4.875, 0.082, 17.506], [-0.517, 3.912, 17.573], [-1.014, 1.248, 17.573], [-4.086, 3.83, 19.186], [-3.594, 1.166, 19.185], [-5.876, 2.325, 19.244], [-1.804, 4.988, 19.244], [-2.81, 2.762, 20.88], [-4.87, 0.099, 20.88], [-0.506, 3.888, 20.958], [-1.022, 1.225, 20.959]]}}], "notes_on_the_results": {"notes": ["the search could add or remove atoms at the chemical potentials given, as if from a reservoir, and the interface energy includes what that gained; had the two crystals been their only source, with pure elements left over, the same cells would give 1.57 J/m², or less if those elements reacted in turn"]}, "run_times": ["structure search with the learned potential PET-MAD, 2 runs (104 to 197 atoms): 535 to 1,892 s each on 16 vCPUs (AMD EPYC).", "r²SCAN relaxation in our DFT code, 2 runs (104 to 197 atoms): 149 to 2,314 s each on 16 vCPUs (Intel Xeon).", "r²SCAN single point in our DFT code (197 atoms): 15,559 s on 16 vCPUs (Intel Xeon).", "r²SCAN single point in our DFT code (104 atoms): 173 s on 16 vCPUs (Intel Xeon)."]}